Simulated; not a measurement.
{"formula": "BaLaAgTeSe2", "space_group": "Cmcm", "property": "effective masses", "method": {"name": "r²SCAN+rVV10 without spin–orbit coupling or phonons, as the bare bands' conductivity masses, averaged over each edge's carriers at 300 K", "program": "The DFT code and BoltzTraP2 26.3.1", "known_error": "In our tests against HSE06 with spin–orbit coupling, r²SCAN's mean masses were 8% off for the electrons of 12 semiconductors and 13% off for the holes of nine, which were mostly too light."}, "notes": ["A carrier's mass is the harmonic mean over directions.", "The distance to the next band is the least at one k-point, among the states within 0.1 eV of the edge.", "Spin–orbit coupling on its heavy atoms can change the masses markedly.", "Coordinates of k are in the reciprocal axes of the conventional cell.", "The remaining notes are on the crystal's structure and ground state.", "r²SCAN+rVV10 puts Cu's and Ag's filled d levels too high, so such a compound's gap is typically 0.6 to 1.1 eV too narrow, and can close.", "With spin–orbit coupling a gap in r²SCAN+rVV10 is usually too narrow, so it needn't be nearer the real one than the gap without."], "structure": {"cell": {"a": 4.412, "b": 14.653, "c": 11.638}, "sites": [["Ag", "4c", 0, 0.4765, 0.25], ["Ba", "4c", 0, 0.7719, 0.25], ["La", "4a", 0, 0, 0], ["Te", "4c", 0, 0.0933, 0.25], ["Se", "8f", 0, 0.3677, 0.0677]], "relaxed_in": "r²SCAN+rVV10", "starting_structure": "a calculated one from the Open Quantum Materials Database"}, "values": {"electron_mass_mₑ": 0.83, "electron_masses_by_direction_mₑ": {"along a": 0.45, "along c": 1.1, "along b": 1.9}, "electron_density_of_states_mass_mₑ": 1.1, "effective_density_of_conduction_states_at_300_K_per_cm3": 2.9e+19, "conduction_bottom_at": "zone-boundary point k = (0, 1, 0)", "distance_to_the_next_conduction_band_eV": 0.18, "hole_mass_mₑ": 0.63, "hole_masses_by_direction_mₑ": {"along a": 0.29, "along c": 1.1, "along b": 2.7}, "hole_density_of_states_mass_mₑ": 0.84, "effective_density_of_valence_states_at_300_K_per_cm3": 1.9e+19, "valence_top_at": "Γ", "distance_to_the_next_valence_band_eV": 0.05}, "ground_state": {"method": "r²SCAN+rVV10", "program": "dft", "energy_above_hull_meV_per_atom": 40, "magnetic_order": "none"}, "run_times": {"this_property": ["r²SCAN+rVV10 single point with band energies, 5 runs (12 atoms, 24 k-points): from 12 s (bands at 40 k-points) to 30 s (bands at 199 k-points) on 16 vCPUs (AMD EPYC), summing to 1.9 min.", "BoltzTraP2, band interpolation and Boltzmann transport (12 atoms, 6 bands, 331 irreducible k-points): 6 s on 4 vCPUs (AMD EPYC).", "Together these used 32 vCPU-minutes."]}}